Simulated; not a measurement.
{"formula": "WMo2Te4S2", "space_group": "P3m1", "property": "electronic permittivity and Born charges", "method": {"name": "HSE06 perturbation theory, with the ions held, on the structure from r²SCAN+rVV10", "program": "dft", "known_error": "In our tests of HSE06 on 19 crystals without moments, the electronic permittivity was typically 2% from the measured one, and at worst 35% too low."}, "notes": ["HSE06, or a U, can also open a gap in a crystal that is really a metal, and an insulator's response then doesn't apply to it.", "The structure's stability wasn't tested in HSE06."], "caution": "Some of these results are doubtful; see the notes after them.", "values": {"electronic_permittivity": null, "refractive_index": null, "principal_refractive_indices": null, "birefringence": null, "reflectance_below_the_gap": null, "electronic_polarisability_Å3_per_formula_unit": null, "electronic_permittivity_tensor": null, "born_charges_e": null}, "structure": {"cell": {"a": 3.396, "c": 21.187}, "sites": [["W", "1a", 0, 0, 0], ["Mo", "1a", 0, 0, 0.3441], ["Mo", "1b", "1/3", "2/3", 0.686], ["Te", "1a", 0, 0, 0.5986], ["Te", "1a", 0, 0, 0.7734], ["Te", "1b", "1/3", "2/3", 0.2567], ["Te", "1b", "1/3", "2/3", 0.4315], ["S", "1b", "1/3", "2/3", 0.0704], ["S", "1b", "1/3", "2/3", 0.9295]], "relaxed_in": "r²SCAN+rVV10", "starting_structure": "a calculated one from the Alexandria database"}, "ground_state": {"method": "r²SCAN+rVV10", "program": "dft", "energy_above_hull_meV_per_atom": 92, "magnetic_order": "none"}, "notes_on_the_results": {"notes": ["The numbers that follow are only as calculated, and are too unsure to count as results. The response to a field didn't converge with the k-points of our usual mesh, and no finer one was run.", "Electronic permittivity ε∞, with the ions held: 16.45 in the plane of a and b and 6.04 along c, with a mean of 12.98. Well below the gap and above the vibrations, the mean gives a refractive index of 3.603, and the birefringence is 1.599, with the lower index for a field along c.", "Born charges in e, as means over directions, with their range over an element's sites: W −0.43, Mo −2.48, Te +1.22 to +1.24, S +0.21 to +0.24.", "The crystal has no gap in r²SCAN+rVV10, and a separate run found one of 0.09 eV in HSE06. Band gap in HSE06, with spin–orbit coupling: none, or under 0.05 eV, against 0.09 eV without it.", "Where the gap without exact exchange is narrow or closed, as it is here, HSE06's electronic permittivity can be far off.", "The remaining notes are on the crystal's structure and ground state.", "The ground state's bands, in r²SCAN+rVV10, touch or overlap only slightly, and that functional can close a real gap."]}, "run_times": {"this_property": ["HSE06 single point (9 atoms, 49 k-points): 11 s on 16 vCPUs (AMD EPYC).", "HSE06 DFPT permittivity and Born charges with their ground state (9 atoms, 49 k-points): 4.3 min on 32 vCPUs (AMD EPYC).", "Together these used 2.4 vCPU-hours."]}}